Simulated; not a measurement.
{"formula": "K3ClF6", "space_group": "P2_1/c", "property": "Bader charges", "method": {"name": "r²SCAN, with Bader's analysis of the density", "program": "our DFT code", "known_error": "In our tests on over 100 crystals, our DFT code's and VASP's mean charges of an element differed by 0.01 e in the median, and by about 0.3 e at most, in perchlorates, where our DFT code's match a calculation with all the electrons."}, "notes": ["Sites are numbered by element in the order of the structure's list, and are given only where an element's atoms differ by 0.05 e or more.", "A Bader charge is not an oxidation state: in a salt it's usually smaller, and in an alloy it also counts how the atoms share the space.", "Our own script averages the atoms' charges, and gives any maximum of the density on a bond between two like atoms of a non-metal or metalloid to those atoms.", "The remaining notes are on the crystal's structure and ground state.", "The gap of a halide in r²SCAN is typically 25 to 35% too narrow, by our tests."], "values": {"mean_charges_e": {"K": 0.89, "Cl": 1.2, "F": -0.65}, "charges_of_unlike_sites_e": {"F1": -0.53, "F2": -0.87, "F3": -0.54}, "mean_basin_volumes_Å3": {"K": 20.5, "Cl": 15.7, "F": 17.2}}, "structure": {"cell": {"a": 4.155, "b": 6.807, "c": 13.551, "beta": 104.02}, "sites": [["K", "2a", 0, 0, 0], ["K", "4e", 0.2062, 0.1556, 0.7318], ["Cl", "2d", 0.5, 0, 0.5], ["F", "4e", 0.1469, 0.1223, 0.418], ["F", "4e", 0.2336, 0.5149, 0.6886], ["F", "4e", 0.3936, 0.7289, 0.9297]], "relaxed_in": "r²SCAN", "starting_structure": "a calculated one from the Alexandria database"}, "ground_state": {"method": "r²SCAN", "program": "our DFT code", "energy_above_hull_meV_per_atom": 39, "magnetic_order": "none"}, "notes_on_the_results": {"notes": ["The basins leave out 3% of the cell, where the density is under 0.001 electrons per bohr³."]}, "run_times": {"this_property": ["Our DFT code, r²SCAN single point with Bader charges (20 atoms, 112 k-points): 5 s on 16 vCPUs (AMD EPYC)."]}}